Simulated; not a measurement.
{"formula": "TlSc2IO8", "space_group": "Cmmm", "property": "Bader charges", "method": {"name": "r²SCAN, with Bader's analysis of the density", "program": "our DFT code", "known_error": "In our tests on over 100 crystals, our DFT code's and VASP's mean charges of an element differed by 0.01 e in the median, and by about 0.3 e at most, in perchlorates, where our DFT code's match a calculation with all the electrons."}, "notes": ["A Bader charge is not an oxidation state: in a salt it's usually smaller, and in an alloy it also counts how the atoms share the space.", "Our own script averages the atoms' charges, and gives any maximum of the density on a bond between two like atoms of a non-metal or metalloid to those atoms.", "The values leave out spin–orbit coupling.", "The remaining notes are on the crystal's structure and ground state.", "The gap in r²SCAN is typically 20 to 30% too narrow, by our tests."], "structure": {"cell": {"a": 6.596, "b": 6.78, "c": 6.654}, "sites": [["Tl", "2a", 0, 0, 0], ["Sc", "4l", 0, 0.5, 0.2486], ["I", "2d", 0, 0, 0.5], ["O", "4g", 0.3137, 0, 0], ["O", "4h", 0.2849, 0, 0.5], ["O", "8n", 0, 0.1916, 0.2958]], "relaxed_in": "r²SCAN", "starting_structure": "a calculated one from the Alexandria database"}, "values": {"mean_charges_e": {"Tl": 1.7, "Sc": 2.16, "I": 3.73, "O": -1.22}, "mean_basin_volumes_Å3": {"Tl": 15.6, "Sc": 8.7, "I": 8.2, "O": 13.5}}, "ground_state": {"method": "r²SCAN", "program": "our DFT code", "energy_above_hull_meV_per_atom": 0, "magnetic_order": "none"}, "run_times": {"this_property": ["Our DFT code, r²SCAN single point with Bader charges (12 atoms, 256 k-points): 29 s on 4 vCPUs (Intel Xeon)."]}}